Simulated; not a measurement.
{"formula": "Sr2CuRuO6", "space_group": "I4/m", "property": "magnetic ground state among collinear orders", "method": {"name": "r²SCAN+U (U = 3 eV on Cu)", "program": "dft", "known_error": "It can choose the wrong order, or give one to a crystal that really has none, and on three antiferromagnets of divalent Cu in our tests, r²SCAN with a U made the strongest coupling 1.3 to 1.9 times the measured one. Its competing phases and elements may have used any of our builds. Put on one zero, their energies agreed within 0.13 meV per atom in nine of ten, but about one magnetic run in fifty ended in another state."}, "notes": ["The moments are spins alone, and a site's is that within a sphere whose radius is about 0.4 of its atom's shortest bond. That holds only a third to three quarters of a 4d or 5d ion's spin.", "A label such as O1 counts that element's sites, in the structure's order.", "The polarisation is averaged over about 0.1 eV.", "With a U, an order of the d orbitals can distort a crystal far more than it really does."], "caution": "Some of these results are doubtful; see the notes after them.", "values": {"magnetic_order": "ferrimagnetic", "kind_of_order_is_decided_in_this_method": true, "net_moment_μB_per_formula_unit": 1.0, "magnetisation_T": 0.096, "site_moments_μB": {"Cu": -0.67, "Ru": 1.04, "O1": 0.1}, "spin_polarisation_at_fermi_level_percent": 100, "whole_band_gap_of_the_insulating_spin_eV": 1.11, "list_of_orders": [{"order": "the ground state's order (spins opposed in all of the Cu–Ru pairs at 3.78 Å and all at 4.26 Å)", "energy_meV_per_magnetic_atom": -14.2}, {"order": "spins opposed in half of the Cu–Ru pairs at 3.78 Å and half at 4.26 Å", "energy_meV_per_magnetic_atom": -2.9}, {"order": "spins opposed in all of the Cu–Ru pairs at 3.78 Å and none at 4.26 Å", "energy_meV_per_magnetic_atom": -2.6}, {"order": "parallel spins", "energy_meV_per_magnetic_atom": 0}]}, "structure": {"cell": {"a": 5.344, "c": 8.506}, "sites": [["Sr", "4d", 0, 0.5, 0.25], ["Cu", "2a", 0, 0, 0], ["Ru", "2b", 0, 0, 0.5], ["O", "4e", 0, 0, 0.2728], ["O", "8h", 0.1992, 0.3076, 0]], "relaxed_in": "r²SCAN+U (U = 3 eV on Cu)", "starting_structure": "a calculated one from the Open Quantum Materials Database"}, "ground_state": {"method": "r²SCAN+U", "program": "dft", "energy_above_hull_meV_per_atom": 15}, "notes_on_the_results": {"notes": ["By their coarse meshes of k-points, the list's energies can be several meV off.", "The crystal's relaxation began in space group R-3 with 10 atoms in the primitive cell, and didn't keep that symmetry, though it ended within 0.03 Å of some that it had lacked.", "Spins are opposed in all of the Cu–Ru pairs at 3.78 Å and in all at 4.25 Å. The pairs that O bridges at over 140° are Cu–O–Ru at 3.78 Å (156°) and 4.25 Å (180°), all opposed.", "This is the lowest state found from 13 collinear starts. The list's distances and energies, per Cu or Ru atom, are from rougher runs with fewer k-points, on the structure relaxed from parallel spins. With the two compared states relaxed and with the full k-points, this state lies 15.9 meV per Cu or Ru atom below parallel spins. The list leaves out further states, from +2.7 up.", "The Cu and Ru ions lie on a symmetry axis and, by a rough count from the net moment, may have their d level partly filled, and no run started from a Jahn–Teller distortion that alternates from ion to ion. So r²SCAN+U could have missed a gap that needs such a distortion, or an order of the orbitals or charges.", "The electrons with a U may settle in several states, and this is the lowest that a search found in this cell. The orbitals with a U have less symmetry than the starting structure, and the atoms were free to follow. A run that starts from free atoms' orbitals, with high parallel spins, ends instead in another metallic state. That lies 5 meV per atom above the lowest state that a search of the orbitals finds, with both on a starting guess that a learned potential had relaxed and DFT hadn't.", "It is a half-metal, with its gap in the minority spin.", "The crystal comes out as a metal with its U, which suits insulators: a U favours moments, and an order of charges or orbitals that would open a gap can be missed.", "The ground state leaves out spin–orbit coupling, which is strong on Ru, and can change or remove the moments, and with them the order and any gap."]}}